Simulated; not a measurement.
{"formula": "K2(AsF6)F2", "space_group": "C2/m", "property": "refractive index and optical absorption", "method": {"name": "r²SCAN by independent particles, moved to HSE06's gap, without excitons, local fields, phonons or spin–orbit coupling", "program": "dft", "known_error": "We have no test on magnets, and in our tests on 54 other crystals with direct gaps over 1.2 eV, it missed the refractive index measured below the gap by 3% on average."}, "notes": ["In a magnet one shift for all transitions is crude, and those within an ion's own shell, which colour many such crystals, are missing.", "The onsets share the error of HSE06's gap. We have no test on such magnets, and in our tests on 44 magnetic insulators of 3d metals HSE06 missed the measured gap by 0.7 eV on average.", "Coordinates of k are in the reciprocal axes of the conventional cell.", "The remaining notes are on the crystal's structure and ground state.", "Where the moments lie on non-metals, the gap in r²SCAN can be far narrower than a hybrid functional's.", "r²SCAN can choose the wrong magnetic order, or give one to a crystal that really has none."], "caution": "The crystal's structure or ground state is in some doubt; see the notes after the results.", "structure": {"cell": {"a": 10.718, "b": 7.785, "c": 4.886, "beta": 113.66}, "sites": [["K", "4i", 0.3275, 0, 0.6989], ["As", "2a", 0, 0, 0], ["F", "4i", 0.1014, 0, 0.8006], ["F", "4i", 0.4277, 0, 0.2954], ["F", "8j", 0.1041, 0.1579, 0.2355]], "relaxed_in": "r²SCAN", "starting_structure": "a calculated one from the Alexandria database"}, "values": {"refractive_index_at_long_wavelengths": 1.38, "electronic_permittivity": 1.9, "refractive_index_at_589_nm": 1.39, "refractive_index_at_589_nm_by_polarisation": {"along b": 1.34, "at 22° from a": 1.35, "at 46° from c": 1.49}, "birefringence_at_long_wavelengths": 0.13, "birefringence_at_589_nm": 0.151, "abbe_number": 43, "onset_of_direct_absorption_at_1_per_μm_eV": 4.61, "onset_above_band_gap_eV": 0.27, "onset_of_direct_absorption_at_10_per_μm_eV": 5.33, "direct_absorption_at_589_nm_per_μm": 0, "efficiency_of_an_ideal_solar_cell_0.5_μm_thick_by_direct_absorption_percent": 0.0}, "ground_state": {"method": "r²SCAN", "program": "dft", "energy_above_hull_meV_per_atom": 36, "magnetic_order": "ferromagnetic", "kind_of_order_is_decided_in_this_method": false}, "notes_on_the_results": {"notes": ["Every transition is moved up by 1.98 eV, which makes the least direct gap 4.36 eV, as in HSE06. That is also its band gap, to within 0.02 eV.", "The transition across r²SCAN's least direct gap, at the zone-boundary point k = (0, 0, 0.5), is forbidden or nearly so: its Kane energy 2|p|²/m is under 0.01 eV. The first transition at that point whose mean Kane energy is 1 eV or more lies 1.16 eV higher.", "Some polarisation reaches 1 per μm at 4.60 eV, and each has done so by 8.30 eV. But they don't all reach it at once until 9.18 eV.", "Up to 11 eV, the mean ε₂, smoothed by 0.1 eV, has peaks of 3.8 at 5.5 eV and 1.2 at 10.4 eV.", "The remaining notes are on the crystal's structure and ground state.", "The magnetic order is undecided, since the lowest states are too close to rank with confidence."]}, "run_times": {"this_property": ["HSE06 single point with band energies (11 atoms, 36 k-points, bands at 5 k-points, spin-polarised): 19 s on 16 vCPUs (AMD EPYC).", "r²SCAN single point with independent-particle optics (11 atoms, 256 k-points, 84 bands, k·p interpolation between the k-points, spin-polarised): 34 s on 16 vCPUs (AMD EPYC).", "r²SCAN single point with independent-particle optics (11 atoms, 256 k-points, 1 k-point for the optics, 18 empty bands, spin-polarised): 22 s on 16 vCPUs (AMD EPYC).", "Together these used 20 vCPU-minutes."]}}